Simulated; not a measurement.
{"formula": "SrCaAu10", "space_group": "Pmmm", "property": "relaxed structure and formation energy", "method": {"name": "r²SCAN", "program": "dft", "known_error": "On alloys and other crystals with few anions or none in our tests, it missed measured formation enthalpies by 0.05 eV per atom and volumes by 1.5% on average. Its competing phases and elements may have used any of our builds. Put on one zero, their energies agreed within 0.13 meV per atom in nine of ten, but about one magnetic run in fifty ended in another state."}, "notes": ["A learned potential took the relaxation's first steps, and DFT finished it. No distortion of lower symmetry was looked for, except any that an order of spins or orbitals brings, so the crystal may be unstable against one.", "The values with spin–orbit coupling rest on a further run, with no atom moved. All the others leave it out.", "The hull is built from a list of measured and predicted phases of these elements, in the same method. Most of those were relaxed by a learned potential and then loosely by DFT, which in a few left the potential's cell as it was.", "In our tests the cohesive energies of 22 transition metals missed by 0.4 eV per atom on average, and a compound carries its elements' errors in proportion.", "The states at the Fermi level are averaged over about 0.1 eV.", "A label such as Au1 counts that element's sites, in the structure's order.", "The formation energy is relative to fcc Sr (ferromagnetic in r²SCAN, unlike the real metal; the moments lower that metal by about 8 meV per Sr atom), fcc Ca and fcc Au.", "Our list of phases has no other structure of this formula, so none was compared."], "values": {"formation_energy_eV_per_atom": -0.459, "energy_above_hull_meV_per_atom": 3, "cohesive_energy_eV_per_atom": 3.63, "band_gap_eV": 0.0, "states_at_fermi_level_per_eV_per_atom": 0.3, "unenhanced_sommerfeld_coefficient_mJ_per_K2_per_mol_of_atoms": 0.72, "density_g_per_cm3": 13.83, "volume_Å3_per_atom": 20.98, "magnetic_order": "none", "formation_energy_with_spin_orbit_eV_per_atom": -0.468, "band_gap_with_spin_orbit_eV": 0.0, "states_at_fermi_level_with_spin_orbit_per_eV_per_atom": 0.32, "dimensions_of_bonding": 3, "is_polar": false, "nearest_neighbours_Å": {"Au–Au": 2.79, "Ca–Au": 3.16, "Sr–Au": 3.27}, "neighbours": {"Sr": "18 Au at 3.27 to 3.64 Å", "Ca": "18 Au (2 at 3.16, 4 at 3.21 and 12 at 3.63 Å)", "Au1": "8 Au (4 at 2.79 and 4 at 2.80 Å) and 4 Ca at 3.63 Å [distorted icosahedron]", "Au2": "8 Au (4 at 2.80 and 4 at 2.87 Å) and 4 Sr at 3.63 Å [icosahedron]", "Au3": "9 Au at 2.80 to 3.22 Å, 2 Ca at 3.21 Å and 1 Sr at 3.28 Å", "Au4": "9 Au (6 at 2.81 to 2.87 and 3 at 3.22 to 3.38 Å), 1 Ca at 3.16 Å and 2 Sr at 3.27 Å", "Au5": "8 Au at 2.79 to 2.84 Å, 2 Ca at 3.63 Å and 2 Sr at 3.64 Å [distorted icosahedron]"}, "lowest_mixture_of_other_formulas": [{"formula": "SrAu5", "space_group": "P6/mmm", "share_of_atoms": 0.5, "formation_energy_eV_per_atom": -0.482, "structure_is_from": "the Materials Project"}, {"formula": "CaAu6", "space_group": "C2/c", "share_of_atoms": 0.35, "formation_energy_eV_per_atom": -0.388, "structure_is_from": "OQMD"}, {"formula": "Ca2Au7", "space_group": "Cmcm", "share_of_atoms": 0.15, "formation_energy_eV_per_atom": -0.571, "structure_is_by_analogy": true}], "energy_above_that_mixture_meV_per_atom": 3}, "structure": {"cell": {"a": 4.64, "b": 5.595, "c": 9.698}, "sites": [["Sr", "1a", 0, 0, 0], ["Ca", "1g", 0, 0.5, 0.5], ["Au", "1d", 0.5, 0, 0.5], ["Au", "1f", 0.5, 0.5, 0], ["Au", "2q", 0, 0, 0.3385], ["Au", "2r", 0, 0.5, 0.1743], ["Au", "4v", 0.5, 0.2498, 0.2506]], "relaxed_in": "r²SCAN", "before_relaxation": {"source": "a calculated one from the Alexandria database", "space_group": "Pmmm", "cell": {"a": 4.68, "b": 5.619, "c": 9.878}, "sites": [["Sr", "1a", 0, 0, 0], ["Ca", "1g", 0, 0.5, 0.5], ["Au", "1d", 0.5, 0, 0.5], ["Au", "1f", 0.5, 0.5, 0], ["Au", "2q", 0, 0, 0.3398], ["Au", "2r", 0, 0.5, 0.1736], ["Au", "4v", 0.5, 0.2497, 0.2503]]}}, "notes_on_the_results": {"notes": ["The relaxed crystal is itself among the listed phases, one from Alexandria.", "No lower state came from starting with parallel spins."]}, "run_times": {"relaxation_and_ground_state": ["The learned potential PET-MAD, first guess at the structure, which DFT may not use (12 atoms): 15 s on 4 vCPUs (Intel Xeon).", "r²SCAN single point, 4 runs (12 atoms): from 15 s (140 k-points, light settings) to 27 s (140 k-points, spin-polarised, light settings) on 4 vCPUs (AMD EPYC), summing to 87 s.", "r²SCAN single point (12 atoms, 378 k-points): 12 s on 16 vCPUs (AMD EPYC).", "r²SCAN relaxation, 2 runs (12 atoms): 11 s (150 k-points, 5 steps) and 18 s (378 k-points, 4 steps) on 16 vCPUs (AMD EPYC).", "r²SCAN single point with band energies (12 atoms, 180 k-points, bands at 170 k-points): 18 s on 16 vCPUs (AMD EPYC).", "r²SCAN single point with density of states (12 atoms, 96 k-points, 768-point k-mesh for the density of states): 10 s on 16 vCPUs (AMD EPYC).", "r²SCAN+SOC single point with density of states (12 atoms, 96 k-points, 768-point k-mesh for the density of states): 61 s on 16 vCPUs (AMD EPYC).", "Together these used 41 vCPU-minutes."]}}